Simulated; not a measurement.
{"formula": "Ag2MgSiTe4", "space_group": "I-42m", "property": "pair of antisites", "of": {"defect": "Ag and Mg on each other's sites", "charge": 0}, "method": {"name": "r²SCAN+rVV10 supercell, relaxed in a fixed cell", "program": "dft", "known_error": "It wasn't checked against measurement; in our tests larger cells changed it by up to 0.52 eV, and may change it by more where the two atoms aren't neighbours or leave their sites."}, "notes": ["Two nearby atoms of unlike elements, from among Ag, Mg, Si and Te, were exchanged in a supercell of 64 atoms that repeats every 12.5 Å, and all atoms were relaxed in the fixed cell.", "Only the neutral defect was calculated, though in a crystal with a gap a charged one may cost less.", "The values leave out spin–orbit coupling.", "The remaining notes are on the crystal's structure and ground state.", "r²SCAN+rVV10 puts Cu's and Ag's filled d levels too high, so such a compound's gap is typically 0.6 to 1.1 eV too narrow, and can close.", "With spin–orbit coupling a gap in r²SCAN+rVV10 is usually too narrow, so it needn't be nearer the real one than the gap without."], "structure": {"cell": {"a": 6.27, "c": 12.535}, "sites": [["Ag", "4d", 0, 0.5, 0.25], ["Mg", "2a", 0, 0, 0], ["Si", "2b", 0, 0, 0.5], ["Te", "8i", 0.2297, 0.2297, 0.3799]], "relaxed_in": "r²SCAN+rVV10", "starting_structure": "a calculated one, made by putting other elements into a structure from the Materials Project or the Crystallography Open Database and relaxing it with the learned potential PET-OMat"}, "values": {"energy_to_exchange_two_nearby_atoms_eV": 0.1}, "ground_state": {"method": "r²SCAN+rVV10", "program": "dft", "energy_above_hull_meV_per_atom": 30, "magnetic_order": "none"}, "notes_on_the_results": {"notes": ["The cheapest pair that stays exchanged is Ag–Mg (4.43 Å), whose exchange takes 0.10 eV.", "The mean distance to the atoms that were nearest to each site goes from 2.76 to 2.78 Å with Mg on Ag's site (4 Te) and from 2.83 to 2.80 Å with Ag on Mg's site (4 Te).", "The crystal's gap in r²SCAN+rVV10 is 0.99 eV, and the swap leaves no level deep in it, and no free electrons or holes.", "A learned potential (PET-OMat) gave DFT its first guesses, and found no other low minimum by pushing the atoms around this pair, leaving aside any in which it goes back. Also relaxed: Ag–Te (5.07 Å), 2.97 eV higher; Ag–Te (5.37 Å) from its first guess, 3.12 eV higher; Ag–Te (5.37 Å) from a pushed guess, 3.27 eV higher; Ag–Te (5.14 Å) from its first guess, 3.27 eV higher; Ag–Te (5.14 Å) from a pushed guess, 3.40 eV higher. Ag–Te (2.76 Å) doesn't count, since on relaxing one of the two atoms goes back to its own site. Further pairs were relaxed only with that potential, which puts Mg–Si (4.43 Å), Ag–Si (4.43 Å), Si–Te (2.53 Å) and Mg–Te (2.83 Å) higher, though it can misrank them."]}, "run_times": {"this_property": ["The learned potential PET-OMat, relaxations of a supercell with an antisite pair, 2 runs (64 atoms): 59 s (6 defect positions) and 3.3 min (3 defect positions) on 16 vCPUs (AMD EPYC).", "r²SCAN+rVV10 relaxation in a fixed cell, 3 runs (64 atoms, 9 k-points): from 5 s (4 steps) to 7 s (6 steps) on one H100 GPU, summing to 18 s.", "r²SCAN+rVV10 relaxation in a fixed cell, 6 runs (64 atoms, 9 k-points): from 1.8 min (10 steps) to 6.6 min (25 steps) on 16 vCPUs, summing to 21 min.", "r²SCAN+rVV10 single point, 15 runs (64 atoms): from 52 s (9 k-points, spin-polarised) to 4.3 min (3×3×3 k-mesh) on 16 vCPUs, summing to 28 min.", "r²SCAN+rVV10 single point (64 atoms, 9 k-points, spin-polarised): 6 s on one H100 GPU.", "r²SCAN+rVV10 single point (8 atoms, 72 k-points): 5 s on 4 vCPUs (Intel Xeon 6975P-C).", "Together these used 14 vCPU-hours and 24 s of an H100.", "Its runs, timed or not, include those on the perfect crystal."]}}